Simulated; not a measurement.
{"material": "amorphous Zr₅₀Ti₃₃W₁₇ oxide", "nominal_atomic_percent": {"O": 68.45, "Ti": 10.41, "W": 5.36, "Zr": 15.77}, "how_its_cells_were_made": "The learned potential PET-MAD-S 1.6 cooled 6 melts of about 102 atoms (starting temperature 3300 to 4100 K) at 73 to 91 K/ps, with its pressure corrected to DFT's, to 45% of their starting temperature, and then to 300 K in a few ps. VASP, in r²SCAN+rVV10 without spin, then relaxed each glass's atoms and volume at 0 K. Springs kept the hot anions from pairing. So fast a quench leaves more disorder than a real glass has, and the composition may really crystallise or unmix.", "cell": "Number 3 of 6. One cell's values scatter about the glass's.", "atoms_in_the_cell": {"O": 69, "Ti": 11, "W": 5, "Zr": 16}, "structure": {"method": "A learned potential's quench, last relaxed in r²SCAN+rVV10 by our DFT code.", "cubic_cell_side_angstrom": 10.803, "positions_angstrom": {"O": [[8.95, 1.6, 1.57], [8.77, 1.5, 7.01], [2.93, 5.33, 5.16], [6.85, 8.77, 10.71], [2.37, 4.83, 9.27], [4.06, 4.75, 0.71], [1.39, 10.04, 7.09], [8.61, 10.26, 8.93], [6.9, 5.88, 0.41], [0.09, 3.21, 2.78], [9.37, 4.47, 1.23], [2.56, 7.91, 8.46], [3.98, 2.03, 0.64], [8.28, 6.61, 5.3], [4.92, 10.25, 4.75], [6.4, 10.5, 7.04], [1.65, 5.49, 2.21], [10.68, 7.8, 5.53], [10.19, 0.67, 3.66], [5.18, 6.68, 2.49], [4.37, 9.97, 10.09], [4.48, 3.38, 6.39], [0.15, 1.18, 8.65], [0.95, 0.67, 1.8], [0.02, 5.03, 10.13], [7.26, 0.78, 4.7], [7.03, 8.81, 4.69], [0.05, 4.9, 5.11], [8.39, 9.86, 2.68], [3.22, 10.41, 1.57], [5.8, 9.13, 2.1], [10.35, 8.36, 8.24], [0.21, 1.39, 5.73], [1.55, 3.03, 0.47], [2.92, 2.99, 3.13], [8.94, 2.75, 4.56], [7.03, 4.98, 8.8], [9.23, 9.97, 5.48], [1.03, 3.44, 7.53], [2.62, 7.9, 3.24], [5.28, 6.94, 5.54], [9.67, 4.98, 7.82], [0.18, 9.24, 2.56], [4.78, 5.74, 7.98], [4.4, 8.75, 6.97], [2.18, 8.12, 0.84], [7.68, 7.22, 2.76], [5.82, 0.7, 2.18], [8.08, 4.8, 3.67], [2.68, 1.93, 9.16], [6.65, 0.71, 10.41], [9.98, 10.14, 0.27], [4.91, 3.64, 9.33], [6.84, 4.59, 6.0], [3.6, 0.73, 6.75], [7.06, 7.94, 7.79], [8.84, 7.06, 9.88], [8.56, 2.98, 9.71], [6.45, 2.34, 7.64], [1.73, 10.09, 10.04], [2.27, 2.52, 5.42], [4.88, 2.06, 4.31], [6.91, 3.24, 1.94], [4.32, 7.24, 10.66], [10.31, 6.89, 3.21], [5.05, 4.46, 3.74], [2.31, 7.95, 5.65], [1.3, 6.23, 7.24], [2.12, 10.51, 4.02]], "Ti": [[6.21, 8.81, 6.43], [5.7, 10.33, 0.5], [8.57, 3.43, 2.6], [0.84, 8.19, 7.05], [6.57, 7.48, 1.44], [5.97, 4.19, 7.51], [3.3, 3.45, 10.1], [6.35, 10.25, 3.56], [0.52, 4.25, 1.34], [3.08, 8.68, 10.0], [8.01, 8.46, 9.23]], "W": [[1.96, 9.41, 2.45], [0.67, 4.93, 8.36], [3.64, 3.67, 4.76], [9.71, 0.05, 1.9], [9.12, 0.96, 5.38]], "Zr": [[9.08, 8.15, 4.21], [5.34, 5.55, 9.99], [8.67, 5.0, 10.09], [3.65, 6.81, 6.77], [1.66, 1.48, 7.32], [8.97, 4.68, 5.61], [0.99, 6.43, 4.34], [5.51, 1.28, 6.1], [5.07, 2.6, 2.29], [3.35, 6.5, 1.6], [1.12, 1.79, 3.82], [6.44, 6.05, 4.18], [3.16, 9.83, 5.74], [7.79, 1.42, 8.93], [2.29, 1.0, 0.24], [10.68, 10.16, 9.13]]}}, "density": {"method": "The volume that VASP's r²SCAN+rVV10 gave after the learned potential's quench.", "known_error": "It was 4% from the measured density (root mean square) in 45 oxide glasses and dense films.", "g_per_cm3": 5.28}, "thermal_conductivity": {"method": "Calculated by the harmonic theory of Allen and Feldman, in r²SCAN+rVV10 without spin, by our plane-wave PAW DFT code. That relaxed the cell's atoms again at its volume, to 0.003 eV/Å, and found its force constants by perturbation theory, at 500 eV and Γ. They were interpolated to 4×4×4 wavevectors, with the long-ranged forces of the Born charges. A mode's diffusivity sums its couplings to the others by the heat flux, and we gave that sum's delta function a Gaussian's standard deviation of 1.1 meV, which is four spacings of the lower half of the modes. The modes have Bose–Einstein statistics, and the structure is frozen at every temperature. Anharmonicity, the long free paths of sound waves, any electrons' heat and a film's interfaces are left out.", "known_error": "It usually reads low, and it failed its check on films. For about 55 bulk oxide glasses at room temperature, it gave a median 0.8 of the measured value, and 0.65 to 1.1 for eight in ten. About a quarter of those were measured as diffusivities, which we multiplied by our own heat capacities. For 19 oxide and nitride films the median was 0.8 too, but that range was 0.5 to 1.6, and it predicted the changes between one laboratory's films no better than assuming none. In–Zn and In–Ga–Zn oxides read 0.45 to 0.75, and no oxide of Hf or Zr could be checked. Other temperatures are nearly unchecked, and the cold values can be much lower still, as Si₃N₄'s was at 100 K.", "cautions": ["Some of these results are doubtful; see the notes after them."], "at_300_k_w_per_m_k": 0.95, "along_x_y_and_z_at_300_k_w_per_m_k": [0.964, 1.03, 0.857], "by_temperature_w_per_m_k": {"100 K": 0.451, "150 K": 0.641, "200 K": 0.778, "250 K": 0.878, "300 K": 0.95, "400 K": 1.04, "500 K": 1.1, "600 K": 1.13}, "notes_on_the_results": {"cautions": ["In this cell, some interpolated modes away from Γ are imaginary, and are left out."]}}, "dielectric_response": {"method": "Perturbation theory in r²SCAN+rVV10 by our DFT code, on a shifted 2×2×2 mesh, with the ions' part from the harmonic modes at Γ. One soft mode can dominate that part in a cell.", "known_error": "These weren't themselves checked against measurements. In 356 oxide cells both constants were a median 2% above those of a method in VASP, whose static constant erred by about 25% against measured oxides. That one was 1.6 to 1.8 times too high for five of nine films with much La or Zr, and only 0.4 to 0.6 of the four highest measured constants, those of Nb₂O₅, SrTa₂O₆, LaLuO₃ and a bismuth borate.", "electronic_dielectric_constant": 4.88, "static_dielectric_constant": 25.7, "mean_born_charges_e": {"O": -2.54, "Ti": 5.11, "W": 6.37, "Zr": 5.47}}, "run_times": ["r²SCAN+rVV10 relaxation, perturbation theory with a field and Allen–Feldman sums in our DFT code (101 atoms): 547 s on 16 vCPUs (AMD EPYC)."]}